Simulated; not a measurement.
{"formula": "Cu3MnSe4", "space_group": "P-43m", "property": "magnetocrystalline anisotropy and orbital moments", "method": {"name": "r²SCAN with spin–orbit coupling, by second variation with a local stand-in for r²SCAN's exchange–correlation kernel in the spins' response", "program": "dft", "known_error": "On 20 ferromagnetic metals in our tests, given their measured structures and orders, it had the measured easy direction for 15 and the anisotropy constant within a factor of two for 10, but another order can reverse its sign."}, "notes": ["The finest k-mesh has 2,048 points, with 103 empty bands and a smearing of 0.1 eV.", "By its cubic symmetry the crystal has no anisotropy of second order.", "The remaining notes are on the crystal's structure and ground state.", "Without a U, r²SCAN can turn an insulating sulfide or selenide with moments into a metal, as r²SCAN did GaV₄S₈ in our tests, though most such metals had no gap in HSE06 either.", "r²SCAN can give a metal moments that are too large, or that the real one lacks, and can choose the wrong order."], "caution": "Some of these results are doubtful; see the notes after them.", "structure": {"cell": {"a": 5.583}, "sites": [["Cu", "3c", 0, 0.5, 0.5], ["Mn", "1b", 0.5, 0.5, 0.5], ["Se", "4e", 0.2554, 0.2554, 0.2554]], "relaxed_in": "r²SCAN", "starting_structure": "a calculated one, made by putting other elements into a structure from the Materials Project or the Crystallography Open Database and relaxing it with the learned potential PET-OMat"}, "values": {"anisotropy_constant_MJ_per_m3": null}, "ground_state": {"method": "r²SCAN", "program": "dft", "energy_above_hull_meV_per_atom": 32, "magnetic_order": "ferromagnetic", "kind_of_order_is_decided_in_this_method": false}, "notes_on_the_results": {"notes": ["The cell in which it was calculated lacks the crystal's cubic symmetry, so the constant below is only that cell's error, and isn't given as a value.", "Spin–orbit coupling is added to the collinear state by second variation. In r²SCAN the spin moments within atomic spheres are Cu −0.17, Mn 3.04, Se −0.12 μB. The net spin moment gives μ₀M = 0.13 T.", "The spins come out lying in the plane at right angles to [1 −1 1]. Along [1 −1 1] they cost 0.0000 meV per magnetic atom more, so K = 0.0000 MJ/m³, to within about 0.0309 from the k-points and their smearing. K is too near its error, so which direction is easier isn't settled. The order has less symmetry than the crystal, and these directions are for one of its domains.", "In meV per magnetic atom, the energy along [110] less that along [1 −1 1] is made of +0.0000 from spin–orbit coupling in second variation and +0.0000 from the dipolar fields of every atom's moment (without a sample's shape). Half the change in each element's spin–orbit energy is Cu −0.0001, Mn −0.0002, Se +0.0004. That splits what two elements cause together equally between them, and would add up to the first part if second order were exact.", "Orbital moments within atomic spheres, in second variation, with the spins along [1 −1 1] and then along [110], and positive where parallel to the atom's spin: Cu 0.013 and 0.013; Mn 0.024 and 0.024; Se 0.005 and 0.005 μB.", "The anisotropy field 2|K|/M would be 0.0006 T, but no field, magnetic hardness or energy product is given as a value, since K's sign isn't settled.", "The elements' parts nearly cancel, so second variation may be far off a self-consistent result.", "The remaining notes are on the crystal's structure and ground state.", "The magnetic order is undecided, since the lowest states are too close to rank with confidence."]}, "run_times": {"this_property": ["r²SCAN single point with force-theorem magnetic anisotropy (8 atoms, 256 k-points, spin-polarised): 3.1 min on 4 vCPUs (AMD EPYC).", "r²SCAN single point with force-theorem magnetic anisotropy (8 atoms, 256 k-points, 2,048-point k-mesh for the non-self-consistent bands, spin-polarised): 2.4 min on 16 vCPUs (AMD EPYC).", "pymatgen, Ewald sums of magnetic dipoles: 1 s on 4 vCPUs (AMD EPYC).", "Together these used 51 vCPU-minutes."]}}